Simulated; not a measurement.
{"formula": "RbSbCl4", "space_group": "P2_1/c", "property": "relaxed structure and formation energy", "method": {"name": "r²SCAN+rVV10", "program": "dft"}, "notes": ["The values with spin–orbit coupling rest on a further run, with no atom moved. All the others leave it out.", "The hull is built from a list of measured and predicted phases of these elements, in the same method. Most of those were relaxed by a learned potential and then loosely by DFT, which in a few left the potential's cell as it was.", "A label such as Cl1 counts that element's sites, in the structure's order.", "The formation energy is relative to bcc Rb, rhombohedral Sb and Cl₂ molecules.", "The gap of a halide in r²SCAN+rVV10 is typically 25 to 35% too narrow, by our tests."], "caution": "Some of these results are doubtful; see the notes after them.", "values": {"formation_energy_eV_per_atom": -1.532, "energy_above_hull_meV_per_atom": 5, "cohesive_energy_eV_per_atom": 3.01, "band_gap_eV": 3.86, "gap_is_direct": false, "least_direct_gap_eV": 3.89, "density_g_per_cm3": 3.3, "volume_Å3_per_atom": 29.28, "magnetic_order": "none", "formation_energy_with_spin_orbit_eV_per_atom": -1.526, "band_gap_with_spin_orbit_eV": 3.76, "least_direct_gap_with_spin_orbit_eV": 3.78, "dimensions_of_bonding": 3, "is_polar": false, "nearest_neighbours_Å": {"Sb–Cl": 2.4, "Rb–Cl": 3.25}, "neighbours": {"Rb": "9 Cl at 3.25 to 3.63 Å [1 more Cl at 4.12 Å]", "Sb": "5 Cl (4 at 2.40 to 2.66 and 1 at 3.23 Å) [1 more Cl at 3.39 Å]", "Cl1": "1 Sb at 2.61 Å and 4 Rb at 3.25 to 3.63 Å", "Cl2": "1 Sb at 2.42 Å and 2 Rb at 3.25 and 3.48 Å", "Cl3": "1 Sb at 2.40 Å and 1 Rb at 3.31 Å", "Cl4": "2 Sb at 2.66 and 3.23 Å and 2 Rb at 3.39 and 3.43 Å"}, "lowest_mixture_of_other_formulas": [{"formula": "RbSb2Cl7", "space_group": "P-1", "share_of_atoms": 0.556, "formation_energy_eV_per_atom": -1.367, "structure_is_by_analogy": true}, {"formula": "Rb2SbCl5", "space_group": "P2_1/c", "share_of_atoms": 0.444, "formation_energy_eV_per_atom": -1.751, "structure_is_by_analogy": true}], "energy_above_that_mixture_meV_per_atom": 5}, "structure": {"cell": {"a": 8.919, "b": 8.567, "c": 9.338, "beta": 99.96}, "sites": [["Rb", "4e", 0.1105, 0.2532, 0.5202], ["Sb", "4e", 0.3565, 0.6682, 0.2424], ["Cl", "4e", 0.0834, 0.5645, 0.2528], ["Cl", "4e", 0.2397, 0.5924, 0.6405], ["Cl", "4e", 0.318, 0.5644, 1.0004], ["Cl", "4e", 0.3888, 0.2007, 0.8123]], "relaxed_in": "r²SCAN+rVV10", "before_relaxation": {"source": "a calculated one from the Alexandria database", "space_group": "P2_1/c", "cell": {"a": 10.219, "b": 7.815, "c": 10.979, "beta": 102.04}, "sites": [["Rb", "4e", 0.1806, 0.2402, 0.4115], ["Sb", "4e", 0.3192, 0.7072, 0.1996], ["Cl", "4e", 0.109, 0.5198, 0.1705], ["Cl", "4e", 0.1733, 0.5339, 0.638], ["Cl", "4e", 0.3362, 0.6441, 0.9854], ["Cl", "4e", 0.4467, 0.1088, 0.7863]]}}, "notes_on_the_results": {"notes": ["DFT reaches this structure both by itself and after a learned potential has taken the relaxation's first steps. No distortion of lower symmetry was looked for, except any that an order of spins or orbitals brings, so the crystal may be unstable against one.", "The crystal's relaxation moved far from the starting structure.", "Through its 5 Cl, Sb shares corners with 2 Sb (Sb–Cl–Sb 115°). That count leaves out Rb.", "Another structure of this formula, one from Alexandria in space group P2_1/c too but with its atoms arranged differently, lies 22 meV per atom above the crystal.", "No moments survive from a start with parallel spins.", "The band gap is indirect, from Γ to a point near k = (0.46, 0.26, −0.01). The least direct gap lies at Γ. Here k is in the reciprocal axes of the conventional cell."], "on_the_method": {"known_error": "On compounds with a large volume per atom in our tests, it missed measured formation enthalpies by 0.06 eV per atom and volumes by 1.7% on average. Its competing phases and elements may have used any of our builds. Put on one zero, their energies agreed within 0.13 meV per atom in nine of ten, but about one magnetic run in fifty ended in another state."}}, "run_times": {"relaxation_and_ground_state": ["The learned potential PET-MAD, first guess at the structure, which DFT may not use (24 atoms): 15 s on 4 vCPUs (AMD EPYC).", "r²SCAN+rVV10 single point, 3 runs (24 atoms): from 14 s (18 k-points, spin-polarised) to 23 s (60 k-points) on 16 vCPUs (Intel Xeon), summing to 53 s.", "r²SCAN+rVV10 single point (24 atoms, 12 k-points): 35 s on 4 vCPUs (Intel Xeon).", "r²SCAN+rVV10 relaxation, 4 runs (24 atoms): from 11 s (18 k-points, 2 steps) to 29 s (18 k-points, 11 steps) on 16 vCPUs (Intel Xeon), summing to 72 s.", "r²SCAN+rVV10 single point with band energies, 2 runs (24 atoms, 18 k-points): 16 s (bands at 20 k-points) and 36 s (bands at 69 k-points) on 16 vCPUs (Intel Xeon).", "r²SCAN+rVV10+SOC single point with band energies (24 atoms, 12 k-points, bands at 15 k-points): 26 s on 16 vCPUs (Intel Xeon).", "Together these used 57 vCPU-minutes."]}}